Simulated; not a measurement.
{"formula": "SiC", "space_group": "F-43m", "property": "a dopant's or impurity's charge states, levels and formation energy", "of": {"defect": "Mg on Si's site"}, "series": ["Guests on Si's site in SiC (F-43m)", "Mg on Si's site in different crystals"], "results": {"r²SCAN": {"method": {"name": "r²SCAN supercell at one k-point, searched from several starting structures in PBEsol, corrected for its size, and set against HSE06's band edges, with the energies of the states that are stable or nearly so from a larger supercell of 144 atoms", "program": "VASP 6.6.1 for the supercells and the alignment of the band edges, and our DFT code for the host's permittivities, gap in HSE06 and competing phases, with our own scripts for the search, the relaxations and the size correction", "known_error": "As it's run here, against 16 measured levels of s and p elements on a site (12 in Si or Ge), this method was 0.09 eV off on average, or 7% of the gap (34% at worst), where guessing mid-gap is 31% off. That passed our mark. It gave no value for 2 more. The tests of the method as it's run here weren't blind: the calculation, and our rules for which values count, were refined after results on those cases had been seen, though nothing was fitted to them. Localised holes have come out as much as 0.8 eV too deep, which for Zn in Ga₂O₃ was 108% of the measured depth. Formation energies were checked only for 8 interstitial 3d metals in Si, and were 0.43 eV (16%) from measured ones on average, and mostly too low.", "formation_energies": "They are VASP's, all raised by 0.03 eV, which is our DFT code's difference from it on single points at a charge of −2, each with its own elements. That is because VASP's PAW files here are lighter."}, "values": {"host_band_gap_in_HSE06_eV": 2.23, "stable_charges": [0, -1, -2], "further_charges_may_be_stable": true, "transition_levels": [{"charges": "0/-1", "above_valence_band_eV": null, "below_conduction_band_eV": null}, {"charges": "-1/-2", "rests_on": "the carrier's orbital in the distorted cell without it, which avoids self-interaction", "above_valence_band_eV": 1.38, "below_conduction_band_eV": 0.84, "kind": "hole localised at the defect"}], "formation_energy_with_fermi_level_at_valence_band_top_eV": {"0": null, "-1": 5.15, "-2": 6.53}, "formation_energy_with_fermi_level_in_mid_gap_eV": 4.04, "growth_for_these_energies": {"favours_the_defect": "most", "chemical_potentials_from_elements_at_0_K_eV": {"Mg": -0.01, "Si": -0.59}, "in_equilibrium_with": ["elemental C", "solid Mg₂Si from the Materials Project"]}, "unpaired_electrons": {"-1": 1, "-2": 0}}, "bader_charges": {"method": "Bader's partition of r²SCAN's density in our DFT code, on VASP's structures and spins, in units of e. They are usually much smaller than formal charges.", "by_the_cell's_charge": {"−2": {"guest": 1.64, "atom_that_it_replaces": 2.89, "nearest_neighbours": [{"element": "C", "count": 4, "mean_charge": -2.93, "in_the_perfect_crystal": -2.89}]}}}, "second_code": {"method": "Our DFT code repeated the stable states in r²SCAN as single points on VASP's structures and spins, with its own PAW files and its own energies of the elements. It then searched each for a lower electronic state, with the spin free and the atoms held. The structures, the band edges, any change in a larger supercell and any hydrogen-like estimate are taken from the first calculation, so those aren't checked. For a localised carrier only the closed shell at its structure was repeated, since its energy is taken from that.", "levels_above_valence_band": {"(−1/−2)": {"VASP_eV": 1.38, "dft_eV": 1.37, "difference_as_percent_of_the_gap": -0.5}}, "formation_energy_from_the_elements_in_mid_gap": {"VASP_eV": 4.58, "dft_eV": 4.61, "difference_as_percent": 0.6}, "search_by_charge": {"−2": "It found no state more than 0.05 eV lower."}}}, "HSE06": {"method": {"name": "HSE06 supercell at one k-point, with the atoms relaxed from where r²SCAN left them after a search in PBEsol, and corrected for its size, with r²SCAN's changes of energy in a larger supercell of 144 atoms", "program": "Our DFT code, after the semilocal runs in VASP 6.6.1, with our own scripts for the search, the relaxations and the size correction", "known_error": "As it's run here, against 18 measured levels of s and p elements on a site (13 in Si or Ge), this method was 0.08 eV off on average, or 9% of the gap (36% at worst), and mostly too high, where guessing mid-gap is 32% off. That passed our mark. The tests of the method as it's run here weren't blind: the calculation, and our rules for which values count, were refined after results on those cases had been seen, though nothing was fitted to them. It usually binds a localised hole less deeply than the study in r²SCAN does."}, "values": {"host_band_gap_eV": 2.23, "stable_charges": [1, 0, -1, -2], "transition_levels": [{"charges": "+1/0", "above_valence_band_eV": 0.4, "below_conduction_band_eV": 1.82}, {"charges": "0/-1", "above_valence_band_eV": 0.9, "below_conduction_band_eV": 1.33}, {"charges": "-1/-2", "above_valence_band_eV": 1.24, "below_conduction_band_eV": 0.99}], "capture_of_a_carrier": {"charge_before": -1, "captures": "electron", "zero_phonon_line_eV": 0.99, "relaxation_energy_eV": 0.4, "mean_phonon_energy_meV": 81, "huang_rhys_factor": 4.9, "classical_barrier_to_nonradiative_capture_eV": 0.22, "emission_peak_if_radiative_eV": 0.59, "emission_width_at_300_K_eV": 0.44}}}, "DD-RSH-CAM": {"method": {"name": "DD-RSH-CAM supercell at one k-point, with the atoms relaxed from where r²SCAN left them after a search in PBEsol, and corrected for its size, with r²SCAN's changes of energy in a larger supercell of 144 atoms", "program": "Our DFT code, after the semilocal runs in VASP 6.6.1, with our own scripts for the search, the relaxations and the size correction", "known_error": "As it's run here, against 16 measured levels of s and p elements on a site (13 in Si or Ge), this method was 0.10 eV off on average, or 10% of the gap (42% at worst), and mostly too high, where guessing mid-gap is 31% off. That passed our mark. It gave no value for 2 more. The tests of the method as it's run here weren't blind: the calculation, and our rules for which values count, were refined after results on those cases had been seen, though nothing was fitted to them. Localised holes have come out over 1 eV too deep, which for Li in MgO is over 150% of the measured depth."}, "values": {"host_band_gap_eV": 2.44, "stable_charges": [1, 0, -1, -2], "transition_levels": [{"charges": "+1/0", "above_valence_band_eV": 0.59, "below_conduction_band_eV": 1.85}, {"charges": "0/-1", "above_valence_band_eV": 1.08, "below_conduction_band_eV": 1.36}, {"charges": "-1/-2", "above_valence_band_eV": 1.42, "below_conduction_band_eV": 1.02}]}}}, "formation_energy_from_the_elements_in_mid_gap": {"about": "The guest comes from its element at 0 K, and any atom that it replaces returns to its own, so no compound limits their chemical potentials. The Fermi level is in the middle of HSE06's gap, and each method has its own lowest charge there. The elements have r²SCAN's structures and magnetic orders in each method, but for weak moments and moves worth under 0.05 eV, and any change that r²SCAN found in a larger supercell is added in each. Unless it's noted otherwise, the r²SCAN and rev-vdW-DF2 values are VASP's, shifted by our DFT code's difference from it on single points in r²SCAN. The HSE06 value comes from the same code and supercells as its levels, with no dispersion forces. The rev-vdW-DF2 value comes from single points in VASP on r²SCAN's structures and spins, at each charge within 0.5 eV of the lowest in r²SCAN. HSE06's and rev-vdW-DF2's formation energies haven't been checked against measurements.", "r²SCAN": {"program": "VASP, shifted towards our DFT code", "charge": -1, "energy_eV": 4.61}, "HSE06": {"program": "our DFT code", "charge": -1, "energy_eV": 4.82, "by_charge_with_fermi_level_at_valence_band_top_eV": {"+1": 4.63, "0": 5.03, "−1": 5.94, "−2": 7.18}}, "rev-vdW-DF2": {"no_value": "In r²SCAN the state in mid-gap has a localised carrier that this functional isn't expected to hold, so it wasn't run."}, "agreement": {"on_the_sign": "they agree", "spread_eV": 0.21, "spread_as_percent_of_the_mean_size": 4}}, "explaining_quantities": {"about": "These are for the first supercell, and the charges that came out stable, except those whose energy is only an estimate. Each functional relaxes from the last one's structure, and stops once it's predicted to gain under 8 meV more (16 in r²SCAN, after its first step), so distances may be a few hundredths of an Å off its own minimum, or still the last one's. One k-point can split bonds that should be equal, by as much as 6% for a soft centre in a narrow gap, and so a splitting of that size doesn't show a real distortion. A guest's move off its site may be false too. Orbitals are Kohn–Sham ones at the supercell's one k-point, which misses the band edges, and count from that functional's own valence-band top with no correction for the cell's charge, so they aren't transition levels. The nearest atoms needn't all be bonded.", "host_band_edges_on_r²SCAN's_structure_with_the_mean_potentials_aligned": {"r²SCAN": {"valence_band_top_eV": 0.0, "conduction_band_bottom_eV": 1.72}, "HSE06": {"valence_band_top_eV": -0.49, "conduction_band_bottom_eV": 1.74}}, "host_static_permittivity_in_r²SCAN_principal_values": [9.9, 9.9, 9.9], "r²SCAN": {"moments_and_shares": "within VASP's atomic spheres", "nearest_atoms_of_the_replaced_atom_Å": {"C": [1.89, 1.89, 1.89, 1.89]}, "by_charge": {"-1": {"nearest_atoms_Å": {"C": [2.06, 2.06, 2.06, 2.16]}, "guest_off_its_site_Å": 0.03, "percent_of_the_trapped_carrier_on_the_guest": 6}, "-2": {"no_atom_moved_in_this_functional": true, "nearest_atoms_Å": {"C": [2.08, 2.08, 2.08, 2.08]}, "guest_off_its_site_Å": 0.0, "largest_move_of_a_host_atom_Å": 0.19, "the_cell's_moment_μB": 0, "highest_filled_orbital": {"eV": 0.47, "percent_on_the_guest": 5}, "lowest_empty_orbital": {"eV": 2.6, "percent_on_the_guest": 1}}}}, "HSE06": {"moments_and_shares": "Hirshfeld's and Voronoi's, in our DFT code", "nearest_atoms_of_the_replaced_atom_Å": {"C": [1.89, 1.89, 1.89, 1.89]}, "by_charge": {"+1": {"nearest_atoms_Å": {"C": [2.13, 2.13, 2.13, 2.13]}, "guest_off_its_site_Å": 0.0, "largest_move_of_a_host_atom_Å": 0.24, "the_cell's_moment_μB": 3, "moment_on_the_guest_μB": 0.19, "highest_filled_orbital": {"eV": -0.19, "percent_on_the_guest": 1}, "lowest_empty_orbital": {"eV": 1.0, "percent_on_the_guest": 8}}, "0": {"nearest_atoms_Å": {"C": [2.04, 2.08, 2.15, 2.16]}, "guest_off_its_site_Å": 0.02, "largest_move_of_a_host_atom_Å": 0.26, "the_cell's_moment_μB": 2, "moment_on_the_guest_μB": 0.12, "highest_filled_orbital": {"eV": 0.23, "percent_on_the_guest": 7}, "lowest_empty_orbital": {"eV": 1.02, "percent_on_the_guest": 7}}, "-1": {"nearest_atoms_Å": {"C": [2.06, 2.06, 2.06, 2.19]}, "guest_off_its_site_Å": 0.03, "largest_move_of_a_host_atom_Å": 0.27, "the_cell's_moment_μB": 1, "moment_on_the_guest_μB": 0.06, "highest_filled_orbital": {"eV": 0.29, "percent_on_the_guest": 6}, "lowest_empty_orbital": {"eV": 1.3, "percent_on_the_guest": 7}}, "-2": {"no_atom_moved_in_this_functional": true, "nearest_atoms_Å": {"C": [2.08, 2.08, 2.08, 2.08]}, "guest_off_its_site_Å": 0.0, "largest_move_of_a_host_atom_Å": 0.19, "the_cell's_moment_μB": 0, "highest_filled_orbital": {"eV": 0.44, "percent_on_the_guest": 5}, "lowest_empty_orbital": {"eV": 3.12, "percent_on_the_guest": 1}}}}, "DD-RSH-CAM": {"moments_and_shares": "Hirshfeld's and Voronoi's, in our DFT code", "nearest_atoms_of_the_replaced_atom_Å": {"C": [1.89, 1.89, 1.89, 1.89]}, "by_charge": {"+1": {"nearest_atoms_Å": {"C": [2.13, 2.13, 2.13, 2.13]}, "guest_off_its_site_Å": 0.0, "largest_move_of_a_host_atom_Å": 0.24, "the_cell's_moment_μB": 3, "moment_on_the_guest_μB": 0.19, "highest_filled_orbital": {"eV": -0.21, "percent_on_the_guest": 1}, "lowest_empty_orbital": {"eV": 1.35, "percent_on_the_guest": 8}}, "0": {"nearest_atoms_Å": {"C": [2.04, 2.09, 2.15, 2.16]}, "guest_off_its_site_Å": 0.02, "largest_move_of_a_host_atom_Å": 0.26, "the_cell's_moment_μB": 2, "moment_on_the_guest_μB": 0.12, "highest_filled_orbital": {"percent_on_the_guest": 7}, "lowest_empty_orbital": {"eV": 1.37, "percent_on_the_guest": 7}}, "-1": {"nearest_atoms_Å": {"C": [2.06, 2.06, 2.06, 2.19]}, "guest_off_its_site_Å": 0.03, "largest_move_of_a_host_atom_Å": 0.27, "the_cell's_moment_μB": 1, "moment_on_the_guest_μB": 0.06, "highest_filled_orbital": {"eV": 0.29, "percent_on_the_guest": 6}, "lowest_empty_orbital": {"eV": 1.65, "percent_on_the_guest": 7}}, "-2": {"no_atom_moved_in_this_functional": true, "nearest_atoms_Å": {"C": [2.08, 2.08, 2.08, 2.08]}, "guest_off_its_site_Å": 0.0, "largest_move_of_a_host_atom_Å": 0.19, "the_cell's_moment_μB": 0, "highest_filled_orbital": {"eV": 0.44, "percent_on_the_guest": 5}, "lowest_empty_orbital": {"eV": 3.36, "percent_on_the_guest": 1}}}}}, "structure": {"host": {"relaxed_in": "r²SCAN", "relaxed_by": "our DFT code", "cell": {"a": 4.357}, "sites": [["Si", "4a", 0, 0, 0], ["C", "4c", 0.25, 0.25, 0.25]], "starting_structure": "a measured one from the Crystallography Open Database"}, "defect_in_r²SCAN": {"supercell_vectors_Å": [[0.0, -4.357, 8.713], [8.713, 0.0, 4.357], [-4.357, 8.713, 0.0]], "the_16_nearest_atoms_from_the_guest_by_charge_Å": {"-1": [["C", -1.17, -1.17, 1.22], ["C", 1.22, -1.18, -1.17], ["C", -1.17, 1.23, -1.18], ["C", 1.25, 1.25, 1.25], ["Si", -2.16, -2.16, 0.05], ["Si", 0.04, -2.16, -2.16], ["Si", -2.16, 0.04, -2.16], ["Si", -2.17, -0.01, 2.2], ["Si", 2.19, -0.02, -2.17], ["Si", -2.17, 2.2, -0.01], ["Si", -0.01, -2.17, 2.2], ["Si", -0.01, 2.2, -2.18], ["Si", 2.2, -2.18, -0.01], ["Si", 0.0, 2.22, 2.21], ["Si", 2.22, 2.21, 0.0], ["Si", 2.22, 0.0, 2.21]], "-2": [["C", -1.19, -1.2, 1.2], ["C", 1.2, -1.2, -1.2], ["C", 1.2, 1.2, 1.2], ["C", -1.2, 1.2, -1.2], ["Si", -2.17, -0.02, 2.18], ["Si", 2.18, -0.03, -2.18], ["Si", 0.03, -2.18, -2.17], ["Si", -2.18, -2.18, 0.03], ["Si", 0.03, 2.18, 2.18], ["Si", 2.18, 2.18, 0.03], ["Si", -2.18, 0.03, -2.18], ["Si", -2.18, 2.19, -0.03], ["Si", 2.18, -2.18, -0.02], ["Si", -0.03, 2.18, -2.18], ["Si", 2.19, 0.02, 2.18], ["Si", -0.02, -2.18, 2.19]]}}}, "notes": {"on all the methods": ["Charges from +2 to −2 were calculated, in a supercell of 72 atoms whose images lie 9.7 Å apart. There, at one mean-value k-point, away from Γ, VASP relaxed 32 defect structures with PBEsol, and then, with r²SCAN, the best at each charge that the defect held. A relaxation stops, often at its first step in the second functional, once it is predicted to gain under 4 meV more in the first or 8 meV in the second (16 after its first step), and that gain is counted. One that runs out of steps may have up to 50 meV left. The size correction (after Kumagai and Oba) uses a static permittivity of 9.9. Of the structures in PBEsol, 16 began from random distortions, at charges of +1, 0, −1 and −2. Where PBEsol left other forms near the best there, the lowest few were relaxed in r²SCAN too. That stage found no clearly lower state that is counted.", "Only the nearest neighbours are listed, so longer bonds may be left out.", "Every value leaves out spin–orbit coupling, which in r²SCAN hardly changes the host's gap.", "The host was relaxed with its symmetry kept. On a coarser k-mesh that both codes took, VASP's gap with the supercell's PAW files differs from our DFT code's in HSE06 by +0.004 eV (+0.2%), and in DD-RSH-CAM by +0.025 eV (+1.0%).", "DD-RSH-CAM's share of exact exchange comes from the electronic permittivity in r²SCAN, and wasn't made self-consistent. Fitted to the screening in the random-phase approximation on r²SCAN's bands, its inverse range is 1.45 Å⁻¹.", "The search can still miss a lower structure. In 91 settled defects of a random sample, twelve further random starting structures at each charge that they held lowered the least energy at some Fermi level by over 0.1 eV in 11, in r²SCAN's first supercell. The median of those falls was 0.4 eV (17% of the gap), and the largest 1.9 eV. Counting unstable charges too, 27 of 424 states fell by over 0.1 eV. This record's values include no such further random structures.", "To scale any error here, 0.1 eV is 4.5% of this crystal's gap in HSE06. The tests and other runs of ours that the methods' notes cite mostly used earlier builds of the programs."], "on r²SCAN": ["Aligned by the mean electrostatic potential, HSE06's valence-band top lies 0.49 eV below r²SCAN's, and its conduction-band bottom 0.01 eV above r²SCAN's, whose gap is 1.72 eV with the supercell's settings. Unless it is said below, a deep level stays put while those edges move, so its depth changes by that edge's shift.", "With r²SCAN, VASP also relaxed the states that are stable or nearly so in a larger supercell, of 144 atoms whose images lie 12.7 Å apart, and corrected them likewise. That changed their energies by +0.03 eV at −1 with the hole trapped and −0.06 eV at −2. The results include those changes, while the structures and the relaxation that follows a capture are the first cell's. Any other charge takes the change of the nearest one that was repeated without a trapped carrier. Counting from the valence-band top, the first cell alone gave (0/−1) not settled; (−1/−2) at 1.47 eV.", "The level (0/−1) isn't given: a further hole may well be held like the one before it, but this method can't show how deeply. At the level (−1/−2) the hole is localised on a single C (one with 1 Mg and 3 Si neighbours). Its energy is taken from the orbital that it empties, in the distorted cell with that orbital filled, since r²SCAN would spread it out, and moves with the valence-band top from r²SCAN to HSE06. It isn't known whether the defect can turn positive.", "At a charge of −2, it has 4 C at 2.08 Å, where Si had 4 C at 1.89 Å. At a charge of −1 the defect has the localised hole. 43% of its orbital is on one C. The C's 3 bonds to Si, of 1.82 Å, lengthen by 0.03 Å, and its bond to Mg, of 2.08 Å, lengthens by 0.08 Å.", "The following capture's numbers are only for information, and aren't settled, since the carrier is loosely trapped, and in an earlier test in GaN such a one's emission came out 0.8 eV too low, or 23% of its gap. At a charge of −1 the defect can capture an electron from the conduction-band bottom, which frees 0.84 eV. The atoms then move, by 0.6 amu^½ Å in mass-weighted distance, and give 0.30 eV to phonons, so the emission peaks at 0.54 eV. Of that relaxation, 0.09 eV is the correction for the cell's size, mostly for the ions' polarisation beyond it. The motion and its forces are only those within the cell. By the forces that set off that motion, the phonons' mean energy is 81 meV, and so the Huang–Rhys factor is 3.7. That makes the band 0.37 eV wide at half its height in the cold, and 0.38 eV at 300 K. The two states' parabolas cross 0.25 eV up, which is the classical barrier to capture without light. Any error in HSE06's gap passes into these energies.", "These further numbers aren't settled. A state at a charge of 0 isn't counted, since this method can't put a further, loosely held hole on the same footing as the trapped first one. If it is counted, then by r²SCAN's own states, at +2, +1, 0, −1 and −2, without the trapped one, (0/−2) lies 1.04 eV above the valence-band top, and the metastable (0/−1) lies 1.06 eV above the valence-band top. A carrier in a wide orbital is counted from its band edge there, and moves with it from r²SCAN to HSE06. The energy of so spread a hole depends on the cell. At its one k-point, the perfect crystal's highest filled level lies 0.10 eV below the valence-band top.", "These numbers aren't settled, and are only for information. With the Fermi level at the valence-band top, the formation energy came out at 4.97 eV or less at a charge of 0. A bound isn't a run's energy, but that of the next charge with a weakly bound carrier added.", "In GaN, two holes that spread as far over their neighbours as this one still came out about 0.2 eV too deep, or 6% of its gap, in the larger supercell.", "The chemical potentials rest on energies at 0 K in r²SCAN, by our DFT code, of the elements, the host and any competing phases, each relaxed within its symmetry and searched for lower magnetic states in small cells. Those phases were picked from lists of known and predicted crystals by earlier calculations and learned potentials' estimates, so one may have been missed. Unmeasured cells that seem to be only the host with a little of the guest weren't counted."], "on HSE06": ["Our DFT code then relaxed the perfect cell and six of the defect's structures in HSE06, on the same lattice. The perfect cell's atoms hardly moved. The valence-band top is the perfect cell's highest level, moved by HSE06's step from its k-point to the true top, and the gap of 2.2 eV is HSE06's by our DFT code.", "At each structure's end our DFT code searched for a lower electronic state, with the net spin free. The atoms were held in that search, so it can miss a state that is lower only once they have moved. For the states that count it found none more than 0.03 eV lower.", "With r²SCAN, VASP also relaxed the states that are stable or nearly so in a larger supercell, of 144 atoms whose images lie 12.7 Å apart, and corrected them likewise. That changed their energies by +0.03 eV at −1 and −0.06 eV at −2. HSE06 wasn't run in that cell, and its energies at those charges are given the same changes. Any other charge takes the change of the nearest one that was repeated without a trapped carrier. Where its own hole is spread and not trapped, that state takes the change of the one without it.", "As the Fermi level rises through the gap, the defect's charge goes from +1 to 0, then −1, then −2. (+1/0) lies 0.40 eV above the valence-band top and 1.82 eV below the conduction-band bottom. (0/−1) lies 0.90 eV above the valence-band top and 1.33 eV below the conduction-band bottom. (−1/−2) lies 1.24 eV above the valence-band top and 0.99 eV below the conduction-band bottom.", "Counting from the valence-band top, the study from r²SCAN's energies, in the same gap, has (0/−1) not settled; (−1/−2) at 1.38 eV. That study's energy at a charge of −1 isn't plain r²SCAN's, whose self-interaction tends to spread a carrier. The trapped hole's energy is taken from its orbital, as calculated in the same structure without that carrier.", "At a charge of −2, it has 4 C at 2.08 Å, where Si had 4 C at 1.89 Å. At a charge of −1, with one unpaired electron and 45% of the atoms' spin on one C, it has 4 C at 2.06 to 2.19 Å, where Si had 4 C at 1.89 Å. At a charge of 0, with two unpaired electrons and 42% of the atoms' spin on two C, it has 4 C at 2.04 to 2.16 Å, where Si had 4 C at 1.89 Å. At a charge of +1, with three unpaired electrons and 58% of the atoms' spin on four C and one Mg, it has 4 C at 2.13 Å, where Si had 4 C at 1.89 Å.", "The defect's own relaxation in HSE06 gained 0.01 eV at +1, 0.01 eV at 0, 0.01 eV at −1 and 0.00 eV at −2. With self-interaction taken out, the study in r²SCAN traps a hole 1.38 eV from the valence-band top, at a charge of −1. Methods can differ by half an eV or more on such a carrier, even on one structure.", "At a charge of −1 the defect can capture an electron from the conduction-band bottom, which frees 0.99 eV. The atoms then move, by 0.7 amu^½ Å in mass-weighted distance, and give 0.40 eV to phonons, so the emission peaks at 0.59 eV. Of that relaxation, 0.09 eV is the correction for the cell's size, mostly for the ions' polarisation beyond it. The motion and its forces are only those within the cell. By the forces that set off that motion, the phonons' mean energy is 81 meV, and so the Huang–Rhys factor is 4.9. That makes the band 0.42 eV wide at half its height in the cold, and 0.44 eV at 300 K. The two states' parabolas cross 0.22 eV up, which is the classical barrier to capture without light. Any error in HSE06's gap passes into these energies. Stiff modes rule the phonons' mean energy, so the Huang–Rhys factor is a lower bound. This hybrid's light, as it's calculated here, wasn't checked against measurement.", "These further numbers aren't settled. A state at a charge of +2 isn't counted, since a carrier is held only weakly or loosely, and a distortion that wasn't calculated might trap it. If it is counted, then by HSE06's own states, at +2, +1, 0, −1 and −2, the uncounted state at a charge of +2 misses being stable by 1.13 eV. The energy of so spread a hole depends on the cell. At its one k-point, the perfect crystal's highest filled level lies 0.11 eV below the valence-band top, and the hole gains up to 0.18 eV by exchange with itself.", "The search can miss holes that are trapped on separate anions, and the hybrid was given a further start for them only where its notes say so, on one choice of atoms. So a state with several holes may lie lower than any here, by some tenths of an eV or more, which would move or add levels on the valence band's side."], "on DD-RSH-CAM": ["Our DFT code then relaxed the perfect cell and six of the defect's structures in DD-RSH-CAM, on the same lattice. The perfect cell's atoms hardly moved. The valence-band top is the perfect cell's highest level, moved by DD-RSH-CAM's step from its k-point to the true top, and the gap of 2.4 eV is DD-RSH-CAM's by our DFT code. DD-RSH-CAM's share of exact exchange falls from 100% at short range to 15% at long range, which is the inverse of the crystal's electronic permittivity, and is half way between at 0.3 Å.", "At each structure's end our DFT code searched for a lower electronic state, with the net spin free. The atoms were held in that search, so it can miss a state that is lower only once they have moved. For the states that count it found none more than 0.03 eV lower.", "With r²SCAN, VASP also relaxed the states that are stable or nearly so in a larger supercell, of 144 atoms whose images lie 12.7 Å apart, and corrected them likewise. That changed their energies by +0.03 eV at −1 and −0.06 eV at −2. DD-RSH-CAM wasn't run in that cell, and its energies at those charges are given the same changes. Any other charge takes the change of the nearest one that was repeated without a trapped carrier. Where its own hole is spread and not trapped, that state takes the change of the one without it.", "Counting from the valence-band top, the study from r²SCAN's energies, in HSE06's gap of 2.2 eV, has (0/−1) not settled; (−1/−2) at 1.38 eV. That puts (−1/−2) 0.84 eV below HSE06's conduction-band bottom. That study's energy at a charge of −1 isn't plain r²SCAN's, whose self-interaction tends to spread a carrier. The trapped hole's energy is taken from its orbital, as calculated in the same structure without that carrier.", "At a charge of −2, it has 4 C at 2.08 Å, where Si had 4 C at 1.89 Å. At a charge of −1, with one unpaired electron and 45% of the atoms' spin on one C, it has 4 C at 2.06 to 2.19 Å, where Si had 4 C at 1.89 Å. At a charge of 0, with two unpaired electrons and 51% of the atoms' spin on three C, it has 4 C at 2.04 to 2.16 Å, where Si had 4 C at 1.89 Å. At a charge of +1, with three unpaired electrons and 59% of the atoms' spin on four C and one Mg, it has 4 C at 2.13 Å, where Si had 4 C at 1.89 Å.", "The defect's own relaxation in DD-RSH-CAM gained 0.01 eV at +1, 0.01 eV at 0, 0.01 eV at −1 and 0.00 eV at −2. With self-interaction taken out, the study in r²SCAN traps a hole 1.38 eV from the valence-band top, at a charge of −1. Methods can differ by half an eV or more on such a carrier, even on one structure.", "Of that relaxation, 0.10 eV is the correction for the cell's size, mostly for the ions' polarisation beyond it. The motion and its forces are only those within the cell. By the forces that set off that motion, the phonons' mean energy is 62 meV, and so the Huang–Rhys factor is 5.5. That makes the band 0.34 eV wide at half its height in the cold, and 0.37 eV at 300 K. The two states' parabolas cross 0.77 eV up, which is the classical barrier to capture without light. Any error in DD-RSH-CAM's gap passes into these energies. Stiff modes rule the phonons' mean energy, so the Huang–Rhys factor is a lower bound. This hybrid's light, as it's calculated here, wasn't checked against measurement.", "These further numbers aren't settled. A state at a charge of +2 isn't counted, since a carrier is held only weakly or loosely, and a distortion that wasn't calculated might trap it. If it is counted, then by DD-RSH-CAM's own states, at +2, +1, 0, −1 and −2, the uncounted state at a charge of +2 misses being stable by 1.03 eV. The energy of so spread a hole depends on the cell. At its one k-point, the perfect crystal's highest filled level lies 0.12 eV below the valence-band top, and the hole gains up to 0.31 eV by exchange with itself.", "The search can miss holes that are trapped on separate anions, and the hybrid was given a further start for them only where its notes say so, on one choice of atoms. So a state with several holes may lie lower than any here, by some tenths of an eV or more, which would move or add levels on the valence band's side."]}, "run_times": ["HSE06 single point, with a search for lower states, in our DFT code (72 atoms): 85 s on 8 vCPUs (AMD EPYC).", "HSE06 relaxation, with a search for lower states, in our DFT code, 6 runs (72 atoms): 34 to 825 s each on 8 vCPUs (AMD EPYC, Intel Xeon).", "HSE06 band edges of the host in our DFT code (2 atoms): 5 s on 16 vCPUs (AMD EPYC).", "HSE06 relaxation, with a search for lower states, in our DFT code (72 atoms): 22 s on one H200.", "DD-RSH-CAM single point, with a search for lower states, in our DFT code (72 atoms): 107 s on 8 vCPUs (AMD EPYC).", "DD-RSH-CAM relaxation, with a search for lower states, in our DFT code, 7 runs (72 atoms): 48 to 797 s each on 8 vCPUs (AMD EPYC, Intel Xeon).", "DD-RSH-CAM band edges of the host in our DFT code (2 atoms): 7 s on 16 vCPUs (AMD EPYC).", "HSE06 single point, with a search for lower states, in our DFT code (72 atoms): 8 s on one H200.", "DD-RSH-CAM single point, with a search for lower states, in our DFT code (72 atoms): 18 s on one H200.", "HSE06 single point of a reference in our DFT code, 2 runs (2 atoms): 7 to 15 s each on 8 vCPUs (AMD EPYC).", "r²SCAN single point, with a search for lower states, in our DFT code, 3 runs (72 atoms): 25 to 36 s each on 8 vCPUs (AMD EPYC).", "r²SCAN single point of a reference in our DFT code, 2 runs (2 atoms): 2 to 4 s each on 8 vCPUs (AMD EPYC)."]}